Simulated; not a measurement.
{"material": "amorphous SiO₂/largely crystalline HfO₂ with an oxide layer of 75% Th and 25% Ge", "family": "dipole layers between amorphous silica and largely crystalline hafnia", "design": {"dopant": "Ge", "codopant": "Th", "share": 75}, "added_cations_1e14_per_cm2": {"Ge": 1.81, "Th": 5.44}, "method": "Learned potentials made this structure. NEP89 quenched the two films, and PET-MAD relaxed them, and then, with every mass set to 25 u, melted the middle of the stack at 5000 K, held it at 3200 K for 4.5 ps, cooled it to 1400 K in 9 ps and then to 100 K, and relaxed it. r²SCAN at 500 eV (PAW, Γ point, dipole correction) then relaxed it for up to 12 steps, towards 0.12 eV/Å. Atoms tagged 0 stayed where the potentials put them, and those tagged 2 moved as one body. The undoped stacks' and crystalline oxides' values were calculated beforehand in the DFT code, with the same PAW files. A threshold shift is the vacuum step of a blank, which is the same stack with a layer of HfO₂, less this stack's.", "check_against_measurements": "This method missed its check: for six elements, differences between mean shifts were 0.32 V off, where 0.25 was allowed and predicting no change gives 0.44. That supports a large change's direction, and not its size. The other quantities are unchecked. No measured shift was compared for Ge. No measured shift was compared for Th.", "limits": "There is no silicon channel, gate metal or fixed charge, and the layer was put at the interface by hand. The potentials have no explicit long-range electrostatics. PET-MAD's energies favour large dipoles more than r²SCAN's do, so it probably exaggerates differences between layers. The slab's free faces can set its gap. The melt's height is fixed by an assumed volume for each oxide, which the added thickness mostly repeats.", "note": "This is one small glass. Its step scatters from glass to glass by 0.6 to 1.2 V, depending on the layer, so only the mean of many is a prediction. A state's shares are as the DFT code divides it among the atoms, and another division would give other shares.", "zero_of_the_shifts": "The blank only adds HfO₂ to HfO₂, which should shift nothing, yet its vacuum step lies 0.26 ± 0.05 V from that of the stack with no layer, for an unknown cause. So the zero of these shifts is unsure by about that much, and those from the blank were mostly more negative than the measured ones.", "threshold_shift_of_all_cells_V": {"mean": -0.305, "standard_error": 0.062, "cells": 126, "mean_from_the_stack_with_no_layer": -0.036}, "r2SCAN": {"vacuum_step_hafnia_less_silica_eV": -1.327, "slab_gap_eV": 3.909, "highest_filled_state_shares": {"O": 0.96, "Si": 0.0, "Hf": 0.01, "Th": 0.02, "Ge": 0.01}, "lowest_empty_state_shares": {"O": 0.39, "Si": 0.0, "Hf": 0.61, "Th": 0.0, "Ge": 0.0}, "threshold_shift_V": 0.361, "largest_force_left_eV_per_angstrom": 0.096, "dopants": {"Ge": {"effective_coordination_number": 4.94, "oxygen_bond_angstrom": 1.832, "share_of_its_oxygens_on_Si": 0.33, "share_of_its_oxygens_on_Hf": 0.33}, "Th": {"effective_coordination_number": 5.27, "oxygen_bond_angstrom": 2.303, "share_of_its_oxygens_on_Si": 0.52, "share_of_its_oxygens_on_Hf": 0.36}}, "Si_O_Si_bridges": 41, "oxygens_on_one_Si": 14, "O_O_bonds": 0}, "HSE06_on_that_structure": {"vacuum_step_hafnia_less_silica_eV": -1.437, "slab_gap_eV": 4.985}, "structure_from_the_learned_potentials": {"cell_angstrom": [10.5, 10.5, 29.0], "elements": "O Si Si Si O O O Si O O O O O O O Si O O Si Si O O Si O O Si O O Si O Si O Si O Si O O O Si O O O O O Si Si O O O Si O O O O Si O O Si O O O O O Si O Si O Si Si Si O O O O Hf O O O Hf Hf O Hf O Hf Hf O O Hf O O O O Hf O O O O Hf Hf O O O Hf O O Hf O O O O Hf O Hf Hf O O Hf Hf Hf O O O O O O O O O Hf O O Hf Hf Hf Hf O O O O Hf O O O O O Th Th O O Th O O O O O O O O Ge O O Ge Th Th O O O Th", "tags": "000101011001010100111011011100010111100000010000100101010111101011000101121212111112222212121112122222221121222112121211212212111121221211222111111111111111111111111111", "positions_angstrom": [[7.743, 0.365, 5.364], [9.655, 6.299, 7.983], [7.18, 1.645, 6.24], [9.927, 7.457, 10.767], [1.966, 5.513, 5.566], [2.77, 3.945, 9.508], [10.245, 7.582, 7.198], [1.998, 9.219, 10.132], [9.517, 0.333, 9.739], [6.762, 8.245, 5.17], [7.498, 1.3, 7.817], [0.074, 2.492, 10.619], [8.402, 5.485, 7.333], [2.866, 3.788, 14.654], [0.429, 5.288, 7.905], [8.354, 7.883, 15.325], [3.124, 0.401, 6.591], [3.268, 7.054, 7.329], [2.59, 4.281, 11.06], [5.111, 6.121, 11.008], [8.809, 8.591, 11.015], [9.973, 4.476, 5.613], [7.294, 4.463, 12.295], [1.353, 5.678, 18.626], [5.882, 6.712, 7.157], [0.126, 6.982, 13.718], [5.908, 0.868, 13.741], [7.07, 10.083, 9.946], [1.796, 0.036, 7.461], [5.55, 1.588, 6.04], [4.544, 6.226, 7.915], [3.643, 5.477, 11.527], [3.195, 3.532, 8.007], [9.352, 6.555, 9.55], [10.386, 3.662, 11.741], [0.341, 3.125, 13.244], [5.274, 7.379, 12.012], [1.057, 1.199, 8.355], [6.973, 10.341, 8.366], [4.412, 6.795, 5.031], [4.245, 4.676, 7.533], [9.366, 8.758, 5.179], [4.045, 2.17, 8.116], [6.445, 5.217, 11.11], [7.913, 9.271, 5.759], [8.308, 4.665, 5.935], [7.144, 5.593, 5.132], [2.264, 9.379, 8.506], [7.552, 4.343, 16.609], [2.872, 6.86, 5.751], [5.365, 10.351, 8.008], [4.812, 6.486, 9.474], [7.734, 9.245, 7.408], [0.827, 8.09, 10.304], [6.051, 6.814, 5.546], [1.429, 0.163, 10.69], [7.751, 3.126, 5.909], [8.505, 10.16, 10.775], [3.695, 0.527, 20.093], [0.86, 8.453, 13.737], [1.043, 4.75, 11.302], [1.903, 3.441, 6.995], [10.052, 6.74, 12.213], [0.908, 4.65, 6.472], [2.843, 2.961, 11.954], [6.628, 2.327, 13.883], [0.64, 10.018, 6.49], [0.274, 8.526, 5.998], [4.538, 0.976, 7.158], [0.431, 1.123, 9.853], [1.712, 7.989, 5.361], [8.11, 0.242, 12.186], [1.076, 4.42, 16.393], [2.269, 5.708, 22.148], [10.137, 2.334, 19.723], [10.242, 2.213, 21.942], [6.212, 0.448, 16.667], [2.27, 9.209, 22.151], [4.898, 2.225, 19.76], [4.794, 5.642, 19.909], [6.15, 4.01, 20.341], [10.271, 5.551, 19.89], [10.312, 1.503, 15.803], [3.735, 9.207, 23.548], [6.4, 0.464, 22.446], [7.515, 2.216, 22.149], [4.987, 5.714, 21.964], [6.4, 7.462, 22.447], [2.504, 0.164, 16.549], [5.03, 0.461, 23.921], [2.316, 1.081, 14.086], [7.846, 3.964, 23.965], [10.072, 9.451, 19.788], [3.668, 3.987, 19.688], [0.98, 3.893, 20.292], [7.512, 9.214, 22.152], [3.528, 7.178, 19.728], [3.735, 2.207, 23.549], [8.992, 2.212, 23.529], [10.284, 7.463, 23.896], [7.844, 0.465, 23.964], [10.24, 5.712, 21.941], [3.734, 5.708, 23.546], [4.987, 9.213, 21.965], [0.536, 7.564, 20.143], [2.331, 0.517, 18.577], [2.587, 7.457, 23.965], [0.748, 9.372, 18.139], [2.587, 3.958, 23.964], [5.03, 7.459, 23.922], [1.155, 0.458, 22.429], [6.564, 2.249, 18.578], [1.973, 7.62, 18.307], [1.155, 3.957, 22.427], [4.376, 9.25, 14.039], [2.587, 0.457, 23.969], [7.582, 4.051, 18.662], [8.992, 5.711, 23.529], [2.264, 3.884, 18.148], [3.173, 8.774, 11.113], [10.286, 3.959, 23.897], [8.922, 3.942, 20.24], [10.283, 0.462, 23.897], [5.03, 3.961, 23.923], [6.134, 7.391, 20.303], [4.988, 2.214, 21.966], [8.653, 6.032, 18.788], [7.489, 8.366, 14.056], [4.672, 9.116, 19.871], [3.735, 2.034, 17.996], [2.27, 2.206, 22.151], [7.17, 7.379, 18.398], [1.154, 7.459, 22.427], [8.991, 9.212, 23.529], [7.162, 0.211, 18.428], [7.514, 5.713, 22.15], [0.915, 0.481, 20.271], [5.978, 5.637, 18.249], [7.845, 7.462, 23.964], [6.4, 3.963, 22.447], [10.24, 9.212, 21.942], [6.151, 0.314, 20.212], [9.208, 9.069, 15.975], [8.938, 0.708, 19.455], [8.103, 2.384, 14.461], [5.747, 5.202, 15.623], [9.535, 3.521, 15.684], [5.549, 2.99, 14.956], [5.92, 9.017, 18.316], [6.273, 9.43, 12.702], [1.376, 5.972, 13.989], [2.059, 7.122, 16.408], [3.922, 6.227, 14.668], [1.15, 2.188, 18.318], [7.288, 7.179, 16.357], [6.583, 3.005, 12.408], [9.257, 3.074, 17.973], [8.409, 8.891, 18.836], [2.392, 5.426, 15.549], [3.277, 9.186, 18.439], [9.454, 6.738, 14.812], [2.1, 2.708, 13.546], [0.629, 10.146, 15.456], [3.135, 7.688, 13.128], [7.089, 5.191, 13.727], [8.875, 4.228, 11.839], [3.594, 4.86, 16.914], [4.421, 0.91, 15.61]]}, "structure_after_r2SCAN": {"cell_angstrom": [10.5, 10.5, 29.0], "elements": "O Si Si Si O O O Si O O O O O O O Si O O Si Si O O Si O O Si O O Si O Si O Si O Si O O O Si O O O O O Si Si O O O Si O O O O Si O O Si O O O O O Si O Si O Si Si Si O O O O Hf O O O Hf Hf O Hf O Hf Hf O O Hf O O O O Hf O O O O Hf Hf O O O Hf O O Hf O O O O Hf O Hf Hf O O Hf Hf Hf O O O O O O O O O Hf O O Hf Hf Hf Hf O O O O Hf O O O O O Th Th O O Th O O O O O O O O Ge O O Ge Th Th O O O Th", "tags": "000101011001010100111011011100010111100000010000100101010111101011000101121212111112222212121112122222221121222112121211212212111121221211222111111111111111111111111111", "positions_angstrom": [[7.743, 0.365, 5.364], [9.655, 6.299, 7.983], [7.18, 1.645, 6.24], [9.939, 7.432, 10.754], [1.966, 5.513, 5.566], [2.743, 3.938, 9.486], [10.245, 7.582, 7.198], [2.004, 9.191, 10.132], [9.499, 0.311, 9.684], [6.762, 8.245, 5.17], [7.498, 1.3, 7.817], [0.055, 2.459, 10.58], [8.402, 5.485, 7.333], [2.922, 3.712, 14.498], [0.429, 5.288, 7.905], [8.292, 7.775, 15.224], [3.124, 0.401, 6.591], [3.268, 7.054, 7.329], [2.57, 4.212, 11.042], [5.092, 6.044, 10.987], [8.848, 8.588, 10.991], [9.973, 4.476, 5.613], [7.278, 4.387, 12.219], [1.327, 5.461, 18.501], [5.882, 6.712, 7.157], [0.11, 6.875, 13.677], [5.851, 0.795, 13.593], [7.07, 10.047, 9.936], [1.796, 0.036, 7.461], [5.55, 1.588, 6.04], [4.544, 6.226, 7.915], [3.646, 5.378, 11.516], [3.195, 3.532, 8.007], [9.341, 6.546, 9.54], [10.372, 3.616, 11.704], [0.325, 3.052, 13.196], [5.25, 7.29, 11.997], [1.057, 1.199, 8.355], [6.973, 10.341, 8.366], [4.412, 6.795, 5.031], [4.245, 4.676, 7.533], [9.366, 8.758, 5.179], [4.045, 2.17, 8.116], [6.438, 5.159, 11.037], [7.913, 9.271, 5.759], [8.308, 4.665, 5.935], [7.144, 5.593, 5.132], [2.264, 9.379, 8.506], [7.533, 4.144, 16.512], [2.872, 6.86, 5.751], [5.365, 10.351, 8.008], [4.783, 6.485, 9.474], [7.734, 9.245, 7.408], [0.866, 8.024, 10.31], [6.051, 6.814, 5.546], [1.384, 0.113, 10.69], [7.751, 3.126, 5.909], [8.518, 10.147, 10.754], [3.711, 0.329, 19.967], [0.841, 8.348, 13.706], [1.032, 4.704, 11.286], [1.903, 3.441, 6.995], [10.015, 6.678, 12.179], [0.908, 4.65, 6.472], [2.799, 2.842, 11.866], [6.609, 2.226, 13.758], [0.64, 10.018, 6.49], [0.274, 8.526, 5.998], [4.538, 0.976, 7.158], [0.416, 1.088, 9.836], [1.712, 7.989, 5.361], [8.116, 0.216, 12.162], [1.114, 4.207, 16.259], [2.263, 5.484, 22.01], [10.145, 2.13, 19.585], [10.236, 1.988, 21.804], [6.222, 0.266, 16.527], [2.264, 8.984, 22.013], [4.914, 2.011, 19.611], [4.774, 5.416, 19.772], [6.144, 3.8, 20.213], [10.25, 5.325, 19.755], [10.258, 1.377, 15.754], [3.73, 8.983, 23.411], [6.394, 0.24, 22.309], [7.509, 1.991, 22.011], [4.981, 5.489, 21.826], [6.394, 7.238, 22.309], [2.518, -0.07, 16.435], [5.024, 0.237, 23.783], [2.262, 0.994, 14.036], [7.84, 3.74, 23.827], [10.07, 9.246, 19.643], [3.67, 3.76, 19.548], [0.984, 3.677, 20.165], [7.506, 8.99, 22.014], [3.517, 6.95, 19.601], [3.729, 1.982, 23.411], [8.986, 1.988, 23.391], [10.279, 7.238, 23.758], [7.838, 0.241, 23.826], [10.235, 5.487, 21.804], [3.728, 5.483, 23.408], [4.981, 8.988, 21.828], [0.527, 7.344, 20.012], [2.347, 0.314, 18.454], [2.581, 7.232, 23.827], [0.722, 9.158, 17.999], [2.582, 3.733, 23.826], [5.025, 7.234, 23.784], [1.15, 0.233, 22.292], [6.599, 2.037, 18.465], [1.947, 7.411, 18.211], [1.15, 3.733, 22.289], [4.387, 9.176, 13.985], [2.581, 0.233, 23.832], [7.583, 3.86, 18.557], [8.986, 5.487, 23.391], [2.246, 3.684, 18.01], [3.202, 8.771, 11.096], [10.28, 3.735, 23.76], [8.906, 3.715, 20.16], [10.277, 0.238, 23.759], [5.025, 3.737, 23.785], [6.12, 7.176, 20.175], [4.982, 1.99, 21.828], [8.623, 5.83, 18.695], [7.469, 8.233, 13.926], [4.676, 8.904, 19.736], [3.764, 1.814, 17.848], [2.264, 1.982, 22.013], [7.152, 7.176, 18.294], [1.149, 7.234, 22.289], [8.985, 8.988, 23.391], [7.168, -0.006, 18.257], [7.508, 5.488, 22.012], [0.918, 0.264, 20.146], [5.971, 5.434, 18.131], [7.84, 7.238, 23.826], [6.394, 3.739, 22.31], [10.235, 8.988, 21.804], [6.167, 0.096, 20.071], [9.091, 8.992, 15.895], [8.983, 0.508, 19.208], [8.091, 2.263, 14.312], [5.724, 5.051, 15.552], [9.5, 3.383, 15.581], [5.553, 2.868, 14.858], [5.9, 8.808, 18.173], [6.252, 9.359, 12.599], [1.346, 5.851, 13.918], [2.025, 6.926, 16.317], [3.903, 6.137, 14.598], [1.171, 1.971, 18.194], [7.25, 7.027, 16.248], [6.553, 2.934, 12.293], [9.341, 3.018, 17.882], [8.386, 8.667, 18.765], [2.4, 5.277, 15.446], [3.243, 8.968, 18.357], [9.44, 6.644, 14.774], [2.08, 2.612, 13.471], [0.57, 10.024, 15.41], [3.126, 7.614, 13.107], [7.078, 5.084, 13.658], [8.861, 4.176, 11.779], [3.6, 4.701, 16.826], [4.39, 0.773, 15.488]]}, "run_times": ["melt and quench of 2 cells with the learned potential PET-MAD, 64 runs (168 atoms): 3,576 to 6,918 s each on 4 vCPUs (AMD EPYC, Intel Xeon).", "r²SCAN relaxation, 127 runs (168 atoms): 183 to 1,219 s each on 16 vCPUs (AMD EPYC, Intel Xeon).", "HSE06 single point, 4 runs (168 atoms): 518 to 1,259 s each on 16 vCPUs (AMD EPYC, Intel Xeon)."]}